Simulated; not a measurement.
{"formula": "AgPbAsS3", "space_group": "P2_1/c", "property": "point defect", "of": {"defect": "Bi on Pb's site"}, "method": {"name": "r²SCAN supercell at one k-point, searched from several starting structures in PBEsol, corrected for its size, and set against HSE06's band edges", "program": "VASP 6.6.1, with our DFT code for the band edges and the permittivity, and pydefect 0.10.1 for the correction"}, "notes": ["Charges from +1 to −3 were calculated, in a supercell of 48 atoms whose images lie 9.6 Å apart. There, at one mean-value k-point, away from Γ, VASP relaxed 19 defect structures with PBEsol, and then, with r²SCAN, the best at each charge that the defect held. A relaxation stops, often at its first step in the second functional, once it is predicted to gain under 4 meV more in the first or 8 meV in the second, and that gain is counted. One that runs out of steps may have up to 50 meV left. The size correction (after Kumagai and Oba) uses a static permittivity of 19 to 32 by axis.", "The band edges are HSE06's, by our DFT code, 2.1 eV apart. Aligned by the mean electrostatic potential, HSE06's valence-band top lies 0.37 eV below r²SCAN's, and its conduction-band bottom 0.14 eV above r²SCAN's, whose gap is 1.58 eV with the supercell's settings. These values leave out spin–orbit coupling, which narrows the ground state's gap by 0.20 eV. Unless it is said below, a deep level stays put while those edges move, so its depth changes by that edge's shift.", "Only the nearest neighbours are listed, so longer bonds may be left out.", "The remaining notes are on the crystal's structure and ground state.", "r²SCAN puts Cu's and Ag's filled d levels too high, so such a compound's gap is typically 0.6 to 1.1 eV too narrow, and can close.", "With spin–orbit coupling a gap in r²SCAN is usually too narrow, so it needn't be nearer the real one than the gap without."], "caution": "Some of these results are doubtful; see the notes after them.", "values": {"stable_charges": null, "transition_levels": null, "formation_energy_with_fermi_level_at_valence_band_top_eV": null, "formation_energy_with_fermi_level_in_mid_gap_eV": null}, "structure": {"cell": {"a": 6.045, "b": 12.667, "c": 7.417, "beta": 90.12}, "sites": [["Ag", "4e", 0.1931, 0.2367, 0.3909], ["Pb", "4e", 0.2581, 0.5877, 0.3393], ["As", "4e", 0.2729, 0.5937, 0.8488], ["S", "4e", 0.0958, 0.1277, 0.6556], ["S", "4e", 0.2794, 0.0497, 0.1636], ["S", "4e", 0.381, 0.7159, 0.6434]], "relaxed_in": "r²SCAN", "starting_structure": "a measured one from the Crystallography Open Database"}, "ground_state": {"method": "r²SCAN", "program": "our DFT code", "energy_above_hull_meV_per_atom": 0, "magnetic_order": "none"}, "notes_on_the_results": {"notes": ["The defect's levels aren't settled, since at a charge of −2 and −3 the whole cell rearranged. Started from the same rearrangement, the perfect supercell gains nothing that matters in PBEsol, so the rearrangement is the defect's own, and reaches too far for this cell.", "The study goes on without counting those runs of the defect, so none of the numbers below is settled. That leaves no calculated state at a charge of −2 and −3, though one there may be stable. It may lie far lower, so any formation energy below may be far too high, and any charge beyond those that were calculated is a guess. As the Fermi level rises through the gap, the defect's charge goes from +1 to −1. (+1/−1) lies 1.36 eV above the valence-band top and 0.72 eV below the conduction-band bottom. It takes more than one electron at once (negative U), and there the charge 0 lies 0.27 eV higher. A missing state could only deepen the donor level.", "At a charge of +1, it has 4 S at 2.60 to 2.86 Å, where Pb had 6 S at 2.84 to 3.29 Å (of which 2 S are now 3.46 to 3.50 Å away). At a charge of −1, it has 4 S at 2.64 to 3.20 Å and 1 As at 2.93 Å, where Pb had 6 S at 2.84 to 3.29 Å (of which 2 S are now 3.34 to 3.61 Å away), and lies 1.0 Å off the site.", "Formation energy, not settled: 0.45 eV with the Fermi level in mid-gap (−0.59 eV at the valence-band top and 0.05 eV at the conduction-band bottom), under the conditions of growth that favour the defect most, with chemical potentials, counted from the elements at 0 K, of −0.69 eV for Bi and −1.11 eV for Pb, in equilibrium with solid As₄S₄ from the Materials Project, solid Bi₂S₃ from the Materials Project and solid Ag₂AsS₂ from the Materials Project. Where the energy is below zero, the defect would form until it had moved the Fermi level.", "At a charge of −1 the defect can capture a hole from the valence-band top, which frees 1.09 eV. Its luminescence isn't settled, since its levels aren't, so these numbers are only for information. The atoms then move, by 10.9 amu^½ Å in mass-weighted distance, and give 0.47 eV to phonons, so the emission peaks at 0.62 eV. Of that relaxation, 0.08 eV is the correction for the cell's size, mostly for the ions' polarisation beyond it. The motion and its forces are only those within the cell. By the forces that set off that motion, the phonons' mean energy is 14 meV, and so the Huang–Rhys factor is 33. That makes the band 0.19 eV wide at half its height in the cold, and 0.37 eV at 300 K. The two states' parabolas cross 0.20 eV up, which is the classical barrier to capture without light. Any error in HSE06's gap passes into these energies. This capture is at the level (0/−1), 1.09 eV above the valence-band top and 0.99 eV below the conduction-band bottom. That isn't among the levels above, since the state at a charge of 0 misses being stable by 0.27 eV where it comes nearest. In that state, with one unpaired electron and 62% of the atoms' spin on one Bi, it has 6 S at 2.71 to 3.18 Å, where Pb had 6 S at 2.84 to 3.29 Å, and lies 0.5 Å off the site.", "At a charge of 0, −1, −2 and −3 at least one starting structure didn't settle, or rearranged the whole cell, and is left out. Spin–orbit coupling is left out, and could move a level in the 6p shell of Bi by half an eV or more, though hardly one in its 6s shell.", "These further numbers aren't settled. States at a charge of −2 and −3 aren't counted, since the whole cell rearranged. If they are counted, then by r²SCAN's own states, at +1, 0, −1, −2 and −3, (−1/−3) lies 0.48 eV below the conduction-band bottom, and the uncounted state at a charge of −2 misses being stable by 0.36 eV.", "The remaining notes are on the crystal's structure and ground state.", "The ground state's band edges weren't searched for again with spin–orbit coupling, so its gap with that may be too wide."], "on_the_method": {"known_error": "Twenty donors' levels were 0.15 eV from measured ones on average, but the seven deeper than 0.1 eV were 0.4 off and the worst 1.4; formation energies were 0.5 eV off for Schottky and Frenkel pairs, nearly all in halides, and a like calculation of neutral oxygen vacancies was 0.8 eV off."}}, "run_times": {"this_property": ["Our DFT code, r²SCAN single point (24 atoms, 18 k-points): 18 s on 4 vCPUs (Intel Xeon).", "Our DFT code, HSE06 single point with band energies (24 atoms, 18 k-points, bands at 3 k-points): 1.7 min on 32 vCPUs (Intel Xeon).", "Our DFT code, r²SCAN single point with band energies (24 atoms, 32 k-points, bands at 4 k-points): 9 s on 16 vCPUs (Intel Xeon).", "Our DFT code, r²SCAN DFPT Γ-point phonons, permittivity and Born charges with their ground state (24 atoms, 36 k-points, further k-points of its own for the field's response): 3.0 min on 16 vCPUs (Intel Xeon).", "pydefect, finite-size charge corrections, 21 runs: 2 to 4 s each on 4 vCPUs, summing to 48 s.", "Its runs, timed or not, include those on the perfect crystal, and any on an element, but not those behind its hull of competing phases."]}}